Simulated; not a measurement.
{"formula": "CsKAuP", "space_group": "P2_1/m", "property": "orbital make-up of the electronic states", "method": {"name": "r²SCAN+rVV10, with Löwdin's projections of the states", "program": "our DFT code", "known_error": "In our tests on 61 crystals, our DFT code and VASP agreed within 0.05 eV on a centre and 1 point on a share nine times in ten, but another choice of orbitals often changes a share by 10 to 60% of itself, and typically moves a centre by 0.1 eV, or by 0.3 for an early metal's d and 0.7 for a metal's p."}, "notes": ["Our DFT code projects the states on free atoms' orbitals, made orthogonal by Löwdin's method, and our own script averages over energy, so counts and shares are approximate.", "A shell's centre is the mean energy of the middle 80% of its filled states, over all its element's atoms, and its marks are the means around their 10% and 90% points. Its count includes its share of the bonds, so a formally empty shell has one too.", "Energies are from the valence-band top, and states are counted down to −12 eV, or −17 for Cs 5p, K 3p and P 3p. A shell may have gaps between its marks, so its centre is a mean and needn't be a level. Weight in a distant band can pull a mark far out, and the centre too.", "The shares of the highest filled and the lowest empty state are means over any states that are degenerate with them. Those within 0.3 eV can differ, since a flatter band nearby can outweigh that state.", "The empty d shell of Cs isn't projected on, so the other atoms' shares take in part of that weight.", "These states are calculated without spin–orbit coupling, which would split Au 5d and Cs 5p."], "caution": "Some of these results are doubtful; see the notes after them.", "values": {"filled_shells": {"Cs 5p": {"electrons_per_atom": 6.0, "centre_eV": -9.84, "lower_mark_eV": -10.5, "upper_mark_eV": -9.4}, "K 3p": {"electrons_per_atom": 6.0, "centre_eV": -15.08, "lower_mark_eV": -15.1, "upper_mark_eV": -15.0}, "Au 5d": {"electrons_per_atom": 9.7, "centre_eV": -4.05, "lower_mark_eV": -5.1, "upper_mark_eV": -2.8}, "P 3p": {"electrons_per_atom": 4.5, "centre_eV": -1.76, "lower_mark_eV": -4.9, "upper_mark_eV": -0.3}}, "shares_within_0.3_eV_of_the_valence_band_top_percent": {"P 3p": 71, "Au 5d": 14, "the rest": 16}, "shares_within_0.3_eV_of_the_conduction_band_bottom_percent": {"P 3p": 9, "Au 5d": 1, "the rest": 91}, "shares_of_the_highest_filled_state_percent": {"P 3p": 71, "Au 5d": 14, "the rest": 15}, "shares_of_the_lowest_empty_state_percent": {"P 3p": 10, "the rest": 90}}, "structure": {"cell": {"a": 6.178, "b": 6.268, "c": 6.696, "beta": 108.69}, "sites": [["Cs", "2e", 0.4474, 0.25, 0.8268], ["K", "2e", 0.8031, 0.25, 0.5079], ["Au", "2a", 0, 0, 0], ["P", "2e", 0.2044, 0.25, 0.2654]], "relaxed_in": "r²SCAN+rVV10", "starting_structure": "a calculated one from the Open Quantum Materials Database"}, "ground_state": {"method": "r²SCAN+rVV10", "program": "our DFT code", "energy_above_hull_meV_per_atom": 14, "magnetic_order": "none"}, "notes_on_the_results": {"notes": ["The highest energy at which Cs 5p holds most of the states is −9.28 eV, with no empty range between that and the next filled states. The highest energy at which K 3p holds most of the states is −14.98 eV, and the next band begins 4.00 eV above that.", "The rest of the states lies in shells that aren't named, such as most elements' outer s, or in no orbital, as between the atoms. At the conduction-band bottom it is so large that the named shells are a poor description. Most metals' empty p shells aren't projected on, so their neighbours' counts and shares take in part of that weight.", "The remaining notes are on the crystal's structure and ground state.", "At its size, the gap in r²SCAN+rVV10 is typically 20 to 40% too narrow, by our tests, and can be under half the real one."]}, "run_times": {"this_property": ["Our DFT code, r²SCAN+rVV10 single point with density of states (8 atoms, 80 k-points, 810-point k-mesh for the density of states): 28 s on 16 vCPUs (Intel Xeon)."]}}